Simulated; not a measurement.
{"step": "Ru(dmbd)(CO)3* → Ru(CH3C(CH2)C(CH2)CH2)(CO)3* + H*", "abbreviations": {"dmbd": "2,3-dimethylbutadiene, C6H10"}, "face": "CsCl-type RuSi(110)", "about": "Part of a network of reactions for the thermal atomic layer deposition of RuSi on itself. The slab was cut from the crystal at rev-vdW-DF2's lattice (a = 2.931 Å), and is 6.3 Å thick, with its lowest 50% of atoms held and Ru and Si outermost. In rev-vdW-DF2 it had the lowest surface energy of 8 endings of 5 low-index faces that aren't polar, each in its smallest cell, at chemical potentials midway between those of the film's equilibria with its two neighbouring solids. In rev-vdW-DF2's tests of this slab with Cl, CO and an adatom, a finer k-mesh than the energies' moved an energy of adsorption by up to 0.03 eV (1.5%), a wider cell (where the site was the same) by 0.02 eV (1.1%), and more held layers by 0.04 eV (2.2%), where the percentages are of those energies' mean size. The film is taken to be this form of the crystal, though it may grow in another, or be amorphous.", "method": "Plane-wave PAW DFT in our DFT code. rev-vdW-DF2 made the structures and vibrations, from starts that learned potentials proposed, and r²SCAN+rVV10, optB88-vdW and RPBE are single points on those structures. optB88-vdW is close kin to rev-vdW-DF2, so their agreement shows little, and RPBE has no dispersion, so it binds large fragments too weakly. A star marks what is adsorbed. Each fragment is alone in its cell on a clean face, where a film that grows is crowded and rough. Energies are electronic, with no zero-point energy unless they say so. The slab is Ru56Si56, with its lowest 56 atoms held, in a cell of 1.70 nm² by 27.5 Å, with a dipole correction. Its k-mesh is 2×2 shifted for structures and 3×3 for energies, which are extrapolated from a Gaussian smearing of 0.2 eV. Each energy had a search for lower electronic states. rev-vdW-DF2's also tested for a magnet, and the other methods have spin only where it found one. Wavenumbers are with the slab held still, so by the reduced mass the stretch of a bond to one of its atoms is too low, by up to about half where that atom is much the lighter. Reactants and products are each at their lowest found, and apart, from runs that aren't among those timed here. For a metal complex that any cycle doses, a whole silane, H2, O2, O3 and N2O, that is only among the forms in which it lands from the gas. Free molecules and solids were relaxed in rev-vdW-DF2 too, in cells and meshes of their own, and each method has one cutoff for them and the slab. Atoms count as bonded within 1.22 times the sum of their covalent radii plus 0.1 Å, and hollows of different stacking aren't told apart.", "search": "The learned potential PET-MAD began 18 scans and 40 guesses with the bonds half made, and refined the lowest, which it also tried at 24 other places. Another learned potential climbed from 32 copies of the lowest tops. DFT tried 3 of the lowest paths, and a lower one may exist. Moves between sites and conformers are taken to be faster than the step. One calculator jumped between all these structures, which is the likely cause of any warning on its trajectory's energy.", "known_errors": ["Against 15 barriers of small molecules on Ru, Rh, Ir and NiAl, derived from measurements (three are those of functionals that match molecular beams, one of them RPBE), the mean absolute error was 0.41 eV (46% of the mean size) in rev-vdW-DF2, 0.50 (55%) in r²SCAN+rVV10, 0.35 (39%) in optB88-vdW and 0.16 (18%) in RPBE. On average rev-vdW-DF2 put the 7 from the gas 0.56 eV (77%) too low, the 5 splittings on the surface 0.29 eV (31%) too low and the 3 recombinations 0.28 eV (22%) too high. In rev-vdW-DF2, 29 differences between them of over 0.2 eV (0.87 on average) were 58% off, and 86% had the right sign. So rev-vdW-DF2 missed our pass mark (0.2 eV and 25%, with differences under 50% off and 85% right in sign). RPBE met it. Trends between faces are barely tested. No measured case had a halogen, a precursor or a large ligand, or was on Mo or a silicide.", "In all 26 whole reactions that were checked against tabulated enthalpies (of metal halides, carbonyls and RuO₄), all four methods put the way from the gaseous precursor to the film too far uphill, by a mean 1.6 to 1.9 eV a molecule (47% to 57% of the mean size). Their spread doesn't show this error, and how it's shared among the steps is unknown.", "A random 162 steps were searched again on PET-MAD alone, about three times as hard and from another seed. In rev-vdW-DF2 its top was over 0.1 eV lower (about 14% of a typical barrier) in 24, and that much higher in 11. Only 10 of the lower ones were converged saddles that lead to the products, and those were at most 0.5 eV lower.", "As a test of the program alone, VASP made r²SCAN+rVV10 single points on the same structures for 1099 steps of smaller fragments without spin. Its barriers differed from our DFT code's by a mean 0.004 eV (0.6% of their mean size), and by at most 0.03."], "outcome": "The top is a saddle that was converged on DFT's forces, with a negative curvature along its mode. DFT relaxations from its two sides gave the structures before and after it. Those could stop at 0.05 eV/Å, so either may be a shelf and no true minimum.", "top_above_the_reactants_eV": {"rev-vdW-DF2": 1.04, "r²SCAN+rVV10": 1.11, "optB88-vdW": 1.13, "RPBE": 1.14, "range": "0.10 eV, 9% of their mean size (0.09 eV without RPBE)"}, "top_above_the_free_molecule_eV": {"rev-vdW-DF2": 0.24, "r²SCAN+rVV10": 0.11, "optB88-vdW": 0.24, "RPBE": 1.69, "range": "1.58 eV, 277% of their mean size (0.13 eV without RPBE)", "signs": "agree"}, "reaction_energy_eV": {"rev-vdW-DF2": -1.14, "r²SCAN+rVV10": -1.16, "optB88-vdW": -0.9, "RPBE": 0.27, "range": "1.43 eV, 165% of their mean size (0.26 eV without RPBE)", "signs": "differ, but only by RPBE's"}, "rates": {"about": "By transition-state theory, at kT/h over the highest in free energy of the top and the two sides, with no tunnelling, diffusion or count of equivalent paths. Where two fragments meet, a constant is per site, and is to be multiplied by both coverages. The adsorbate's atoms vibrate harmonically on a rigid slab, with imaginary modes and those under 50 cm⁻¹ raised to that, which understates the entropy of what is loosely bound.", "°C": [200, 300, 400], "forward": {"rev-vdW-DF2_zero_point_change_to_the_top_eV": -0.11, "rev-vdW-DF2_prefactor_over_the_top_at_300_°C_per_s": "2.3e+12", "log10_rate_constant_per_s": {"rev-vdW-DF2": [2.5, 4.2, 5.5], "r²SCAN+rVV10": [1.7, 3.6, 4.9], "optB88-vdW": [1.5, 3.5, 4.8], "RPBE": [1.4, 3.3, 4.7], "range": [1.1, 0.9, 0.8], "range_without_RPBE": [1.0, 0.7, 0.7]}}, "backward": {"rev-vdW-DF2_zero_point_change_to_the_top_eV": 0.01, "rev-vdW-DF2_prefactor_over_the_top_at_300_°C_per_s": "8.0e+14", "log10_rate_constant_per_s": {"rev-vdW-DF2": [-8.5, -4.4, -1.5], "r²SCAN+rVV10": [-9.5, -5.2, -2.2], "optB88-vdW": [-6.9, -3.1, -0.4], "RPBE": [5.4, 7.1, 8.3], "range": [14.9, 12.3, 10.5], "range_without_RPBE": [2.6, 2.1, 1.8]}}, "from_the_gas": {"about": "Of an ideal gas that is trapped at every collision, and then either leaves or takes this step, on 15 sites a nm².", "collisions_per_site_and_s_at_10_Pa": [4900.0, 4500.0, 4100.0], "log10_chance_per_collision": {"rev-vdW-DF2": [-7.0, -6.6, -6.3], "r²SCAN+rVV10": [-5.7, -5.5, -5.4], "optB88-vdW": [-7.0, -6.6, -6.3], "RPBE": [-22.5, -19.4, -17.2], "range": [16.8, 13.9, 11.8], "range_without_RPBE": [1.3, 1.1, 0.9]}}}, "in_rev-vdW-DF2": {"apart": {"Ru(dmbd)(CO)3*": "no bond to the slab", "Ru(CH3C(CH2)C(CH2)CH2)(CO)3*": "Ru to 2 Ru and 2 Si; C to 1 Ru (×5)", "H*": "H to 1 Ru"}, "along_the_path": {"before": {"eV_against_the_top_on_the_structures_mesh": -0.89, "parting_C14–H16_Å": 1.11, "bonded": "no bond to the slab"}, "top": {"eV_against_the_top_on_the_structures_mesh": 0.0, "parting_C14–H16_Å": 1.68, "bonded": "C to 1 Ru; H to 1 Ru"}, "after": {"eV_against_the_top_on_the_structures_mesh": -0.16, "parting_C14–H16_Å": 2.25, "bonded": "C to 1 Ru; H to 1 Ru and 1 Si"}}, "at_the_top": {"bonds_to_the_slab_Å": {"C14–Ru(s)": [2.34], "H16–Ru(s)": [1.65]}, "own_bonds_Å": {"Ru1–C2": 2.21, "Ru1–C5": 2.23, "C2–C5": 1.44, "C5–C6": 1.5, "Ru1–C10": 2.24, "C5–C10": 1.44, "Ru1–C11": 2.24, "C10–C11": 1.46, "C10–C14": 1.48, "Ru1–C18": 1.93, "C18–O19": 1.15, "Ru1–C20": 1.93, "C20–O21": 1.15, "Ru1–C22": 1.91, "C22–O23": 1.15}, "bader_charge_e": -0.14, "bader_charges_e": {"Ru1": 0.83, "C2": -0.16, "C5": -0.08, "C6": 0.02, "C10": -0.08, "C11": -0.26, "C14": -0.12, "C18": 0.95, "O19": -1.1, "C20": 0.93, "O21": -1.11, "C22": 0.94, "O23": -1.11}, "work_function_eV": {"clean": 5.13, "with_it": 4.91}, "d_band_centre_of_the_bonded_atoms_when_clean_eV": -1.32, "largest_move_of_a_slab_atom_Å": 0.19, "wavenumbers_cm-1": "732i 20 23 31 49 50 60 71 76 89 93 116 132 172 202 310 340 357 378 388 397 419 430 433 438 451 464 470 491 513 523 542 565 641 711 741 788 792 862 894 915 966 976 1009 1018 1085 1178 1234 1309 1361 1394 1414 1424 1440 1446 1460 1879 1982 1992 2050 2896 2986 2990 2996 3024 3031 3042 3102 3105", "structure_Å": "Ru1 0.00 0.00 4.71; C2 1.37 -1.37 3.64; H3 1.97 -0.78 2.95; H4 1.95 -2.11 4.20; C5 0.02 -1.73 3.31; C6 -0.51 -3.10 3.61; H7 -0.41 -3.74 2.71; H8 0.08 -3.58 4.40; H9 -1.57 -3.11 3.91; C10 -0.80 -0.69 2.74; C11 -0.18 0.61 2.56; H12 0.87 0.74 2.28; H13 -0.83 1.47 2.42; C14 -2.22 -0.90 2.35; H15 -2.80 0.02 2.38; H16 -2.11 -2.21 1.30; H17 -2.74 -1.66 2.95; C18 1.39 1.19 5.30; O19 2.25 1.89 5.61; C20 -1.54 1.04 5.23; O21 -2.46 1.67 5.52; C22 -0.08 -1.05 6.30; O23 -0.13 -1.71 7.24; Ru(s) -2.28 -1.20 0.02"}}, "notes": ["Ru(dmbd)(CO)3* is taken as it lands from the gas, with no full bond from its Ru to the slab. A form with one may be much lower, and may be the one in which it lands on another face.", "Whatever has over nine atoms other than H is in a wider cell than the rest. Each energy is taken against its own cell's clean slab.", "In RPBE the reactant lies above the free molecule at this structure, so that method's rates here mean little."], "run_times": ["a search for a fragment's poses with the learned potential PET-MAD (135 atoms): 1,306 s on 16 vCPUs (AMD EPYC).", "a search for a step's saddles with the learned potential PET-MAD (135 atoms): 2,298 s on 16 vCPUs (AMD EPYC).", "rev-vdW-DF2 search for a saddle and its ends in our DFT code, with the learned potential PET-MAD choosing the steps, 2 runs (135 atoms): 1,386 to 2,702 s each on 16 vCPUs (AMD EPYC, Intel Xeon).", "rev-vdW-DF2 relaxation of a slab in our DFT code (112 atoms): 51 s on 16 vCPUs (AMD EPYC).", "rev-vdW-DF2 single point on a slab in our DFT code, with a search for lower electronic states, 3 runs (112 to 135 atoms): 35 to 708 s each on 16 vCPUs (AMD EPYC).", "r²SCAN+rVV10 single point on a slab in our DFT code, with a search for lower electronic states, 2 runs (112 to 135 atoms): 267 to 280 s each on 16 vCPUs (AMD EPYC).", "optB88-vdW single point on a slab in our DFT code, with a search for lower electronic states, 2 runs (112 to 135 atoms): 97 to 588 s each on 16 vCPUs (AMD EPYC, Intel Xeon).", "RPBE single point on a slab in our DFT code, with a search for lower electronic states, 2 runs (112 to 135 atoms): 56 to 66 s each on 16 vCPUs (AMD EPYC).", "searches for saddles and their ends with a learned potential, and not DFT (135 atoms): 36 s on one shared H100.", "rev-vdW-DF2 force constants of an adsorbate by finite differences in our DFT code, 4 runs (135 atoms): 730 to 1,778 s each on 16 vCPUs (AMD EPYC, Intel Xeon)."]}